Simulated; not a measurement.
{"formula": "Li2PdF5", "space_group": "Cmcm", "property": "effective masses", "method": {"name": "r²SCAN without spin–orbit coupling or phonons, as the bare bands' conductivity masses, averaged over each edge's carriers at 300 K", "program": "The DFT code and BoltzTraP2 26.3.1"}, "notes": ["A carrier's mass is the harmonic mean over directions.", "The distance to the next band is the least at one k-point, among the states within 0.1 eV of the edge.", "The masses are averaged over magnetic domains.", "The moments are held in their order, which a real crystal may have lost at 300 K. Another order, even of nearly the same energy, can halve or double a heavy mass.", "Values are capped at 50 mₑ. A heavier mass is only rough, and the interpolation's noise can make it far too light.", "The remaining notes are on the crystal's structure and ground state.", "r²SCAN can choose the wrong magnetic order, or give one to a crystal that really has none."], "caution": "Some of these results are doubtful; see the notes after them.", "values": {"electron_mass_mₑ": 3.2, "electron_masses_by_direction_mₑ": {"along c": 1.6, "along b": 3.8, "along a": 18}, "electron_density_of_states_mass_mₑ": 3.9, "effective_density_of_conduction_states_at_300_K_per_cm3": 2e+20, "distance_to_the_next_conduction_band_of_its_spin_eV": 0.07, "hole_mass_mₑ": 0.97, "hole_masses_by_direction_mₑ": {"along a": 0.33, "along c": 12, "along b": "over 50"}, "hole_density_of_states_mass_mₑ": 5.9, "effective_density_of_valence_states_at_300_K_per_cm3": 3.6e+20, "distance_to_the_next_valence_band_of_its_spin_eV": 0.0}, "structure": {"cell": {"a": 4.209, "b": 9.752, "c": 9.748}, "sites": [["Li", "8f", 0, 0.1196, 0.0819], ["Pd", "4c", 0, 0.7871, 0.25], ["F", "4c", 0, 0.2489, 0.25], ["F", "8f", 0, 0.0729, 0.6069], ["F", "8f", 0, 0.3478, 0.602]], "relaxed_in": "r²SCAN", "starting_structure": "a calculated one from the Alexandria database"}, "ground_state": {"method": "r²SCAN", "program": "dft", "energy_above_hull_meV_per_atom": 47, "magnetic_order": "antiferromagnetic"}, "notes_on_the_results": {"notes": ["Holes: 0.33 mₑ along a, 12.2 along c and 150 along b, with a harmonic mean of 0.97. Their density-of-states mass, with all bands and valleys, is 5.86 mₑ. At the edge's own wavevector, the next band of its spin lies 0.05 eV lower. Among the states within 0.1 eV of the edge, that vertical distance falls to zero.", "The gap of these bands, 1.13 eV, is well under HSE06's, 2.87, so their edges may be other states than the real ones, or have other shapes.", "The magnetic cell is twice as large as the crystal's primitive cell. That folds the bands, so the next band can be the same one, brought from another wavevector.", "The remaining notes are on the crystal's structure and ground state.", "Without a U, the gap in r²SCAN of a compound with moments on an open d shell can be several times too narrow."], "on_the_method": {"known_error": "We have no test on magnets or on bands as narrow as its electrons', whose masses depend strongly on the functional, and whose real carriers often hop as small polarons."}}, "run_times": {"this_property": ["r²SCAN single point with band energies, 6 runs (32 atoms, 108 k-points, spin-polarised): from 16 s (bands at 48 k-points) to 1.7 min (bands at 279 k-points) on 16 vCPUs, summing to 5.0 min.", "BoltzTraP2, band interpolation and Boltzmann transport (32 atoms, 12 bands, 550 irreducible k-points): 5 s on 4 vCPUs (AMD EPYC).", "Together these used 80 vCPU-minutes."]}}